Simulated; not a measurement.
{"formula": "SrLaNiO4", "space_group": "Cmcm", "property": "phonon spectrum", "method": {"name": "harmonic phonons by finite displacements in r²SCAN+U", "program": "The DFT code for the forces and phonopy 4.13 for the interpolation, with our own scripts for the force constants and sums", "known_error": "In our tests on crystals that r²SCAN makes magnetic metals, the highest optical frequency at Γ, without any longitudinal shift, was typically 4% from the measured one and at worst 19% (12 crystals), but it gave a stable ferromagnet (hcp Co) a large imaginary mode in two programs."}, "notes": ["The force constants are from frozen waves at 6 distinct wavevectors, on a superlattice that is at least 10 Å across.", "The electrons are smeared by 0.15 eV, which weakens any anomaly that comes from the Fermi surface.", "The sums over the modes are given whether or not the crystal survives to each temperature, and leave out anharmonicity, thermal expansion, the electrons' part and the spins' part.", "The k-points can move a metal's low modes far: in our tests a denser mesh raised one by half in one metal, and made a large imaginary one real in another.", "The spectrum is that of this magnetic state, and weak moments that the real metal lacks could hide an instability.", "An instability that the Fermi surface causes between the calculated wavevectors could be missed, as could a weak one to a uniform strain.", "The Debye temperature is that of a Debye spectrum with the same mean frequency, and can lie far from the usual one, which rests on the sound waves.", "The dispersion's lines are in the reciprocal axes of the conventional cell, and run from Γ up to the wave that doubles the primitive cell. A point with * is interpolated, which is least sure for the lowest branches, and can make a real mode imaginary.", "Wavevectors q are in the reciprocal axes of the conventional cell. After ≡ comes the shortest equivalent one.", "The remaining notes are on the crystal's structure and ground state.", "r²SCAN+U can choose the wrong magnetic order, or give one to a crystal that really has none."], "caution": "Some of these results are doubtful; see the notes after them.", "structure": {"cell": {"a": 5.404, "b": 12.426, "c": 5.419}, "sites": [["Sr", "4c", 0, 0.1072, 0.25], ["La", "4c", 0, 0.3862, 0.25], ["Ni", "4c", 0, 0.7503, 0.25], ["O", "4c", 0, 0.5797, 0.25], ["O", "4c", 0, 0.9102, 0.25], ["O", "8d", 0.25, 0.25, 0]], "relaxed_in": "r²SCAN+U (U = 2.4 eV on Ni)", "starting_structure": "a calculated one from the Materials Project"}, "values": {"has_imaginary_modes": false, "highest_frequency_cm-1": 660, "optical_frequencies_at_gamma_cm-1": [87, 93, 103, 103, 142, 142, 151, 156, 156, 167, 171, 173, 177, 191, 203, 211, 220, 220, 252, 260, 268, 272, 279, 286, 294, 315, 339, 354, 360, 363, 379, 392, 398, 413, 456, 474, 477, 631, 631], "frequencies_at_zone_boundary_cm-1": {"q = (1, 0, 0) ≡ (0, 1, 0)": [69, 69, 83, 90, 92, 112, 134, 141, 144, 148, 154, 158, 158, 167, 174, 176, 177, 191, 192, 210, 211, 224, 248, 253, 293, 293, 293, 295, 304, 341, 349, 357, 367, 391, 393, 398, 403, 425, 467, 491, 631, 631], "q = (1/2, 1/2, 0)": [83, 96, 96, 101, 107, 115, 119, 135, 145, 159, 161, 164, 182, 186, 206, 206, 214, 219, 229, 244, 252, 257, 274, 277, 278, 317, 323, 328, 334, 334, 356, 361, 374, 390, 429, 429, 464, 489, 572, 572, 585, 586], "q = (1, 0, 1/2) ≡ (0, 1, 1/2)": [84, 84, 97, 97, 115, 115, 135, 135, 156, 156, 166, 166, 172, 172, 199, 199, 216, 216, 222, 222, 258, 258, 285, 285, 298, 298, 326, 326, 332, 332, 356, 356, 391, 391, 431, 431, 461, 461, 572, 572, 585, 585], "q = (1/2, 1/2, 1/2)": [86, 86, 97, 97, 114, 114, 124, 124, 140, 140, 156, 156, 177, 177, 182, 182, 229, 229, 234, 234, 261, 261, 279, 279, 308, 308, 320, 320, 327, 327, 329, 329, 354, 354, 400, 400, 446, 446, 476, 476, 626, 626], "q = (0, 0, 1/2)": [92, 92, 98, 98, 111, 111, 125, 125, 132, 132, 171, 171, 185, 185, 203, 203, 229, 229, 240, 240, 257, 257, 268, 268, 291, 291, 336, 336, 336, 336, 349, 349, 368, 368, 446, 446, 478, 478, 573, 573, 586, 586]}, "dispersion_cm-1": {"(ζ, 0, 0)": {"ζ = 0": [0, 0, 0, 87, 93, 103, 103, 142, 142, 151, 155, 156, 167, 171, 173, 177, 191, 203, 211, 220, 220, 252, 260, 269, 272, 279, 286, 294, 315, 339, 354, 360, 363, 379, 392, 398, 413, 456, 474, 477, 631, 631], "ζ = 1/2*": [85, 94, 97, 102, 105, 115, 118, 131, 140, 157, 159, 169, 184, 195, 199, 207, 210, 224, 233, 234, 246, 266, 268, 284, 284, 321, 321, 331, 334, 335, 355, 358, 362, 383, 421, 457, 465, 479, 572, 572, 584, 587], "ζ = 1": [69, 69, 83, 90, 92, 112, 134, 141, 144, 148, 154, 158, 158, 167, 174, 176, 177, 191, 192, 210, 211, 224, 248, 253, 293, 293, 293, 295, 304, 341, 349, 357, 367, 391, 393, 398, 403, 425, 467, 491, 631, 631]}, "(0, ζ, 0)": {"ζ = 0": [0, 0, 0, 87, 93, 103, 103, 142, 142, 151, 155, 156, 167, 171, 173, 177, 191, 203, 211, 220, 220, 252, 260, 269, 272, 279, 286, 294, 315, 339, 354, 360, 363, 379, 392, 398, 413, 456, 474, 477, 631, 631], "ζ = 1/2*": [45, 45, 76, 84, 94, 102, 104, 142, 143, 144, 157, 164, 166, 169, 177, 179, 183, 200, 206, 219, 230, 235, 253, 271, 278, 286, 289, 294, 300, 345, 348, 358, 364, 370, 395, 396, 409, 432, 480, 486, 631, 631], "ζ = 1": [69, 69, 83, 90, 92, 112, 134, 141, 144, 148, 154, 158, 158, 167, 174, 176, 177, 191, 192, 210, 211, 224, 248, 253, 293, 293, 293, 295, 304, 341, 349, 357, 367, 391, 393, 398, 403, 425, 467, 491, 631, 631]}, "(0, 0, ζ)": {"ζ = 0": [0, 0, 0, 87, 93, 103, 103, 142, 142, 151, 155, 156, 167, 171, 173, 177, 191, 203, 211, 220, 220, 252, 260, 269, 272, 279, 286, 294, 315, 339, 354, 360, 363, 379, 392, 398, 413, 456, 474, 477, 631, 631], "ζ = 1/4*": [52, 62, 86, 103, 105, 106, 109, 131, 134, 144, 165, 169, 176, 185, 190, 205, 212, 223, 223, 224, 248, 256, 258, 282, 288, 293, 312, 325, 329, 349, 349, 354, 366, 373, 410, 422, 442, 471, 480, 486, 630, 631], "ζ = 1/2": [92, 92, 98, 98, 111, 111, 125, 125, 132, 132, 171, 171, 185, 185, 203, 203, 229, 229, 240, 240, 257, 257, 268, 268, 291, 291, 336, 336, 336, 336, 349, 349, 368, 368, 446, 446, 478, 478, 573, 573, 586, 586]}}, "density_of_states": {"bin_width_cm-1": 40, "percent_of_modes": [0, 2, 12, 10, 12, 10, 9, 10, 10, 7, 4, 6, 2, 1, 1, 2, 1]}, "mean_frequency_cm-1": 273, "mean_frequency_by_element_cm-1": {"Sr": 152, "La": 128, "Ni": 298, "O": 333}, "debye_temperature_of_the_mean_frequency_K": 523, "widest_gap_cm-1": 0, "zero_point_energy_meV_per_atom": 50.7, "vibrational_free_energy_meV_per_atom": {"50 K": 51, "100 K": 49, "200 K": 37, "298 K": 17, "600 K": -85, "1000 K": -277}, "vibrational_entropy_J_per_K_mol_atoms": {"50 K": 1.4, "100 K": 6.0, "200 K": 15.9, "298 K": 23.7, "600 K": 39.7, "1000 K": 52.1}, "isochoric_heat_capacity_J_per_K_mol_atoms": {"50 K": 3.6, "100 K": 10.2, "200 K": 18.0, "298 K": 21.2, "600 K": 23.9, "1000 K": 24.5}, "isochoric_specific_heat_at_298_K_J_per_g_K": 0.425, "mean_on_site_force_constant_N_per_m": {"Sr": 132, "La": 161, "Ni": 357, "O": 120}, "rms_displacement_along_one_axis_at_298_K_Å": {"Sr": 0.071, "La": 0.07, "Ni": 0.056, "O": 0.091}, "rms_displacement_along_one_axis_at_0_K_Å": {"Sr": 0.037, "La": 0.033, "Ni": 0.034, "O": 0.062}, "rms_displacement_by_axis_at_298_K_Å": {"Sr": {"a": 0.074, "b": 0.064, "c": 0.075}, "La": {"a": 0.076, "b": 0.06, "c": 0.073}, "Ni": {"a": 0.051, "b": 0.066, "c": 0.051}, "O": {"a": 0.091, "b": 0.093, "c": 0.091}}}, "measured": ["Measured on LaSrNiO4 (tetragonal K2NiF4 type, I4/mmm): Debye temperature 405 K (ceramic, calorimetric, low-temperature specific heat below 16 K)."], "ground_state": {"method": "r²SCAN+U", "program": "dft", "energy_above_hull_meV_per_atom": 9, "magnetic_order": "ferromagnetic", "kind_of_order_is_decided_in_this_method": false}, "notes_on_the_results": {"notes": ["The zone's boundary is listed only where a wave doubles the cell. The softest mode there has 62% of its kinetic energy on La, 13% on Sr, 13% on O and 11% on Ni, and moves the atoms mostly along c. La moves furthest.", "The spectrum has no gap wider than 6 cm⁻¹.", "It's calculated as a metal, without LO–TO splitting, so if the real crystal has a gap, the top of each band of modes may be too low.", "The forces are those of its calculated ferromagnetic order at 0 K.", "The remaining notes are on the crystal's structure and ground state.", "The crystal lies 9 meV per atom above another structure of this formula, one from our own calculations in space group Cmmm.", "The magnetic order is undecided, since the lowest states are too close to rank with confidence.", "The crystal comes out as a metal with its U, which suits insulators: a U favours moments, and an order of charges or orbitals that would open a gap can be missed."]}, "run_times": {"this_property": ["r²SCAN+U single point, 64 runs (spin-polarised): from 36 s (14 atoms, 256 k-points) to 2.0 min (28 atoms, 128 k-points) on 16 vCPUs (AMD EPYC), summing to 83 min.", "phonopy, phonon spectrum and thermal properties from given force constants (14 atoms): 2 s on 4 vCPUs (AMD EPYC).", "phonopy, phonon density of states from given force constants (14 atoms): 2 s on 4 vCPUs (AMD EPYC).", "phonopy, phonon dispersion from given force constants (14 atoms): 2 s on 4 vCPUs (AMD EPYC).", "Together these used 22 vCPU-hours."]}}